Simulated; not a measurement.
{"formula": "MnAu12Al6", "space_group": "R-3", "property": "magnetic ground state among collinear orders", "method": {"name": "r²SCAN", "program": "dft", "known_error": "On metals of V to Ni other than oxides and halides in our tests, it told rightly whether a magnet has a net moment or is an antiferromagnet in 82 of 96, made strong magnets' net moments 14% too large on average, and gave moments to 13 of 22 that have no magnetic order. Its competing phases and elements may have used any of our builds. Put on one zero, their energies agreed within 0.13 meV per atom in nine of ten, but about one magnetic run in fifty ended in another state."}, "notes": ["The moments are spins alone, and a site's is that within a sphere whose radius is about 0.4 of its atom's shortest bond.", "The values with spin–orbit coupling rest on a further run, with no atom moved and the spins started along c. All the others leave it out.", "The polarisation is averaged over about 0.1 eV.", "Moments that are too large can reverse the polarisation's sign, as they do in iron.", "In our tests r²SCAN made most magnetic metals' net moments too large, a few by over half. A weak moment can be several times too large, and even a large one may not be real."], "caution": "Some of these results are doubtful; see the notes after them.", "values": {"magnetic_order": "ferromagnetic", "kind_of_order_is_decided_in_this_method": false, "net_moment_μB_per_formula_unit": 4.52, "magnetisation_T": 0.16, "site_moments_μB": {"Mn": 4.35}, "spin_polarisation_at_fermi_level_percent": 5, "with_spin_orbit": {"sizes_of_spin_moments_μB": {"Mn": 4.35}, "net_spin_moment_μB_per_formula_unit": 4.52}, "without_it_on_the_same_k_points": {"sizes_of_spin_moments_μB": {"Mn": 4.35}, "net_spin_moment_μB_per_formula_unit": 4.46}, "list_of_orders": [{"order": "parallel spins", "energy_meV_per_magnetic_atom": 0}, {"order": "spins opposed in all of the Mn–Mn pairs at 7.38 Å", "energy_meV_per_magnetic_atom": 1.5}, {"order": "spins opposed in 2/3 of the Mn–Mn pairs at 7.38 Å", "energy_meV_per_magnetic_atom": 9.0}, {"order": "spins opposed in 1/3 of the Mn–Mn pairs at 7.38 Å", "energy_meV_per_magnetic_atom": 10.2}]}, "structure": {"cell": {"a": 11.863, "c": 8.22}, "sites": [["Mn", "3a", 0, 0, 0], ["Au", "18f", 0.0514, 0.2471, 0.9257], ["Au", "18f", 0.057, 0.2011, 0.2819], ["Al", "18f", 0.0663, 0.24, 0.5895]], "relaxed_in": "r²SCAN", "starting_structure": "a calculated one from the Alexandria database"}, "ground_state": {"method": "r²SCAN", "program": "dft", "energy_above_hull_meV_per_atom": 49}, "notes_on_the_results": {"notes": ["By their coarse meshes of k-points, the list's energies can be several meV off.", "The magnetic order is undecided, since the lowest states are too close to rank with confidence. One of them has opposed spins and no net moment, and the values are for another.", "This is the lowest state found from four collinear starts. The list's distances and energies, per Mn, are from rougher runs with fewer k-points, on the structure relaxed from parallel spins. With the full k-points, and relaxed only where that promised a gain, the best other state lies 9.7 meV per Mn higher. The comparison of the orders leaves out another run of the search, which is antiferromagnetic, with a net 0.0 μB per formula unit, and lies 2.8 meV per Mn above this state, though it may have another k-mesh and is from another build of the DFT code."]}}